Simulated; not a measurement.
{"formula": "SrZnSi", "space_group": "P6_3/mmc", "property": "phonon-limited electrical resistivity", "method": {"name": "Harmonic phonons and their coupling to the electrons by linear response in r²SCAN, without spin–orbit coupling, and then the Boltzmann equation, whose result our own script scales to the converged plasma energy", "program": "dft", "known_error": "In our tests it gave 0.35 to 1.6 times the measured resistivities of 37 compounds, and typically 0.85 times."}, "notes": ["The mesh of phonons stands for a supercell 13 Å wide. The electrons' smearing of 0.4 eV, with which the phonons were calculated, can hide a weak charge-density wave. For the sums over the Fermi surface, the phonons and their coupling were interpolated onto a much denser mesh.", "The resistivity that is given without an axis is the inverse of the conductivity's mean over directions, the mean free path is a mean too, and the plasma energy a root mean square.", "In our tests on 20 superconductors, λ in r²SCAN was typically 1.5 times the value inferred from experiment."], "caution": "Some of these results are doubtful; see the notes after them.", "structure": {"cell": {"a": 4.274, "c": 9.037}, "sites": [["Sr", "2a", 0, 0, 0], ["Zn", "2c", "1/3", "2/3", 0.25], ["Si", "2d", "1/3", "2/3", 0.75]], "relaxed_in": "r²SCAN", "starting_structure": "a calculated one from the Materials Project"}, "values": {"resistivity_300K_microohm_cm": 74, "resistivity_by_axis_300K_microohm_cm": {"a": 55, "c": 240}, "resistivity_rise_300K_percent_per_K": 0.37, "resistivity_77K_microohm_cm": 10, "resistivity_of_8nm_wire_along_best_of_three_axes_300K_microohm_cm": 110, "current_weighted_mean_free_path_300K_nm": 11, "drude_lifetime_300K_fs": 22, "electronic_thermal_conductivity_by_wiedemann_franz_300K_W_per_m_K": 9.9, "plasma_energy_eV": 1.7, "plasma_energy_by_axis_eV": {"a": 2.0, "c": 0.92}, "root_mean_square_fermi_speed_1e6_m_per_s": 0.39, "states_of_both_spins_at_fermi_level_per_eV_per_atom": 0.18, "electron_phonon_coupling_lambda": 0.17, "transport_electron_phonon_coupling": 0.22, "phonon_energy_below_which_half_of_the_transport_coupling_lies_meV": 20, "phonon_energy_below_which_half_of_the_resistivity_at_77K_lies_meV": 19}, "ground_state": {"method": "r²SCAN", "program": "dft", "energy_above_hull_meV_per_atom": 0, "magnetic_order": "none"}, "notes_on_the_results": {"notes": ["In μΩ cm, the resistivity is 1207 times the transport coupling, λ_tr, over the square of the plasma energy in eV, times 0.94 for how fully 300 K excites the phonons, and times 0.89 for the rest: the current favours the states that scatter least, and the bands change within kT of the Fermi level. The rise with temperature and the value at 77 K are by Ziman's formula, which at 77 K lay 10 to 80% above the full Boltzmann equation in our tests.", "The wire is a square one along a, the best of three directions at right angles, whose walls scatter every electron diffusely. Wires in other directions may differ: in our two tests on cubic metals, they gave up to 7% more in NiAl, and about twice as much in ReO₃.", "The mean free path isn't scaled to the converged plasma energy, and its convergence with the mesh for the Fermi surface wasn't checked. With an eighth of the points on the mesh for the Fermi surface, the resistivity comes out 1% lower, and the wire's differs by 1%. The full mesh's density of states is within 3% of the converged one. The phonons' own mesh wasn't refined. At q = (0.5, 0, 0) and q = (0.5, 0, 0.5) in the reciprocal axes of the cell that is given, where a distortion would double the primitive cell, the phonons are merely interpolated, so an instability there could be missed.", "The remaining notes are on the crystal's structure and ground state.", "Learned potentials relaxed some other structures of this formula and put them higher, and DFT didn't calculate them, so one may still be lower."]}, "run_times": {"this_property": ["r²SCAN single point, 2 runs (6 atoms): 4 s (81 k-points) and 7 s (864 k-points) on 4 vCPUs (AMD EPYC).", "r²SCAN relaxation (6 atoms, 324 k-points, 2 steps): 7 s on 4 vCPUs (AMD EPYC).", "r²SCAN DFPT electron–phonon coupling with its ground state, Boltzmann resistivity and Eliashberg equations (6 atoms, 486 k-points, 18-point q-mesh, 9,216-point fine k- and q-mesh): 24 min on 60 vCPUs (Intel Xeon).", "Together these used 24 vCPU-hours."]}}